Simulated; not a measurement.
{"what": "Modifying a surface, as before an etch: H replaced by Br, on Ge(110), with one H on each top Ge atom", "coverage": "1 exchange in the cell, which is 0.7 per nm², or 1/6 for each (1×1) cell of the unreconstructed face", "series": "The coverage changes, through 1, 3, 6, 9 and 12 in the cell.", "method": "Plane-wave PAW DFT in our DFT code, with a smooth cutoff centred on 570 eV, a Γ-centred 3×3 mesh, a dipole correction, and Gaussian smearing of 0.02 eV, extrapolated to zero. Slabs and gases were relaxed in r²SCAN+rVV10. RPBE, rev-vdW-DF2 and HSE06 are single points on the r²SCAN+rVV10 structures and lattice, and of those only rev-vdW-DF2 has dispersion. The cell keeps the untreated lattice, so a modified layer can be strained. Energies have no zero-point, thermal or spin–orbit terms, and none is a barrier. Each slab's energy had a search for lower electronic states, spin-polarised ones included (a lighter one in HSE06). Each gas is the lowest of a few shapes, in each functional's own lowest spin, which needn't be the measured ground state.", "starting_surface": "Ge₆₀H₂₄, over 135.8 Å². The slab was cut from the bulk crystal, with 5 atomic layers and an H-capped back. The lowest layer and its H are held.", "search": "Basin hopping with short anneals, on the learned potentials PET-MAD-XS and PET-MAD-S (1.6), which have no spin, tried 5,522 structures, with the added atoms on the surface, in its bonds and beneath it. The lowest structures on like materials and with other added elements were also tried here, first on a learned potential. The surface's own atoms could move, but none was added or lost beyond the exchange, which fixes only the net composition. A structure didn't count if a molecule had come off (but for a hydride that hydrogen bonds hold), if two like added atoms had bonded, if one lay among the held atoms, or if it stood over 6 Å above the starting top. DFT calculated 2 of them and relaxed 2, with PET-MAD-S choosing the optimiser's steps. The lowest in this cell needn't be the real surface's form, nor one that it can reach.", "known_errors": "This kind's check against measurements passed for structures, and missed for energies and levels. In r²SCAN+rVV10, 25 bond lengths of adatoms on metals, Si and Ge were off by a mean 1.3% (0.03 Å), and the commonest site was right in all 30 layers, though for I on Ni(100) the lowest structure was a rebuilt one, and not the measured overlayer. It overbound H, O, Cl and I on metals by a mean 12% of the bond to the free atom (0.41 eV in 14 cases, against a mark of 8%), and by 28% in the four with a halogen. On those 14, rev-vdW-DF2 erred by 12% and RPBE by 5%. They take the lowest calculated coverage, which can be below the measured one. In r²SCAN+rVV10, eight changes of a work function, ionisation energy or electron affinity were off by a mean 38% (0.51 eV, against a mark of 25%), and 11 of 12 measured signs were right. The largest error was 87% (2.6 eV), for O on diamond, where the search found a rebuilt layer that the real surface needn't have. No binding energy was checked on a semiconductor. Against nine measured enthalpies of reactions among main-group gases, the bare electronic energies were off by a mean 2% (0.16 eV) in r²SCAN+rVV10, 8% in RPBE, 5% in rev-vdW-DF2 and 2% in HSE06. Against four of tungsten's fluorides, which also lack spin–orbit coupling, r²SCAN+rVV10 overbound by a mean 7% (0.9 eV). Removal energies haven't been checked against measurements, and aren't etch rates. They can jump by several eV between coverages, with how well the hole heals. Of about 1,600 whose remaining atoms another calculation also reached, a fifth were over 10% lower with the rest in its lowest known form. RPBE's removal energies can be far below the others'. In one test each on Si, TiN and HfO₂, relaxing the slabs in RPBE at its own volume raised them by 1, 5 and 19% (up to 0.65 eV), which closed under a fifth of that difference. A second search, twice as hard and from another seed, ended over 0.05 eV a cell above or below the first in 3 of 78 plain overlayers, and in 33 of 76 rebuilt layers. Those 33 differed by a median 3% of the mean reaction energy (0.04 eV), and four by over 10%. On the same structures and one k-point, VASP differed from our DFT code by a mean 0.7% in both 173 reaction energies (0.01 eV) and 100 removal energies (0.03 eV).", "lowest_structure_in_r²SCAN+rVV10": "The added atoms lie on the surface, and break none of its back bonds.", "reaction_energies_eV (negative is downhill)": [{"reaction": "H(surface) + HBr(g) → Br(surface) + H₂(g)", "mean_from_the_starting_surface": {"r²SCAN+rVV10": -0.91, "RPBE": -0.63, "rev-vdW-DF2": -0.93, "HSE06": -0.67}, "methods_on_its_sign": "they agree"}, {"reaction": "H(surface) + 1/2 Br₂(g) → Br(surface) + 1/2 H₂(g)", "mean_from_the_starting_surface": {"r²SCAN+rVV10": -1.44, "RPBE": -1.11, "rev-vdW-DF2": -1.37, "HSE06": -1.22}, "methods_on_its_sign": "they agree"}], "taking_off_an_atom": {"about": "The energy to take one atom of the surface into the gas, alone or with ligands from within 5 Å. PET-MAD-S ranked up to 12 unlike atoms that have enough within that reach, mostly with only their own and the nearest others, and DFT relaxed what the easiest of those left behind. That had no further search, so each value is an upper bound on its reaction's energy in this cell. A lone atom was taken from a modified site. Bonds and moves are net changes, since a like atom can drop into the hole. Only these products were tried.", "from_this_surface": [{"leaves_as": "GeBr(g)", "its_unpaired_electrons_in_r²SCAN+rVV10": 1, "energy_eV": {"r²SCAN+rVV10": 4.59, "RPBE": 3.16, "rev-vdW-DF2": 3.93, "HSE06": 4.16}, "methods_on_the_sign": "they agree", "bonds_cut": {"Ge–Ge": 3, "Ge–H": 1, "Ge–Br": 1}, "net_bonds_gained_by_the_rest": {"Ge–Ge": 1, "Ge–H": 1}, "its_ligands": "It had none of its 1 ligand, and took 1 from other atoms.", "atoms_tried": 5, "largest_move_of_the_rest_Å": 2.12}], "from_the_starting_surface": [{"leaves_as": "GeH(g)", "its_unpaired_electrons_in_r²SCAN+rVV10": 1, "energy_eV": {"r²SCAN+rVV10": 5.27, "RPBE": 4.0, "rev-vdW-DF2": 4.51, "HSE06": 5.09}, "methods_on_the_sign": "they agree", "bonds_cut": {"Ge–Ge": 3}, "net_bonds_gained_by_the_rest": {"Ge–Ge": 2}, "its_ligands": "It had 1 of its 1 ligand already.", "atoms_tried": 2, "largest_move_of_the_rest_Å": 1.29, "doubts": ["Some of these results are doubtful; see the notes after them."], "notes_on_the_results": {"doubts": ["It has little or no gap in r²SCAN+rVV10, and the mesh was chosen for a slab with one."]}}]}, "the_modified_layer": {"about": "All in r²SCAN+rVV10, as means over each group. For the surface's own atoms, two numbers are the values before and after the modification. Bonds are judged by distance. A back bond joins two of the starting surface's atoms, other than H and terminal groups, and counts as broken once it's 25% longer or another atom has gone into it. ICOHP (more negative for a stronger covalent bond, and not a bond energy) and the bond order ICOBI come from our DFT code's own, still provisional projection, and compare only between bonds of the same elements. Bader's charges are left out where their basins are in doubt. Löwdin's depend on the projection, and show only trends.", "added_atoms": [{"atoms": "1 Br, bonded to 1 Ge", "height_over_those_Å": 1.99, "Bader_charge_e": -0.49, "Löwdin_charge_e": -0.23, "Br–Ge": {"length_Å": 2.362, "ICOHP_eV": -5.2, "ICOBI": 0.84}}], "lowest_and_highest_added_atom_over_the_starting_top_Å": [0.67, 0.67], "mean_distance_to_the_nearest_like_added_atom_Å": {"Br": 11.31}, "the_surface's_atoms": [{"atoms": "1 Ge, bonded to 1 Br of the added atoms", "rise_Å": -0.06, "Bader_charge_e": [0.31, 0.35], "change_of_Löwdin_charge_e": 0.15, "back_bonds_an_atom": {"before": 3.0, "kept": 3.0}, "kept_back_bonds": {"to": "Ge", "length_Å": [2.433, 2.435], "ICOHP_eV": [-5.32, -5.32], "ICOBI": [0.921, 0.892]}}], "broken_back_bonds_in_the_cell": 0}, "levels_eV": {"about": "The edges are the highest filled and lowest empty levels on the mesh, from the vacuum over the top face. The whole slab's are often states of its untreated back, so the upper half's take only levels with a third or more of their weight above about the starting slab's middle, and can jump by 1 eV or more as a level crosses that share. They are a thin slab's, which may be surface states, and aren't the bulk's ionisation energy or electron affinity.", "edges": {"r²SCAN+rVV10": {"before": {"whole_slab": [-4.43, -3.41], "upper_half": [-4.43, -3.41]}, "after": {"whole_slab": [-4.67, -3.65], "upper_half": [-4.67, -3.65]}}, "HSE06": {"before": {"whole_slab": [-4.59, -3.19], "upper_half": [-4.59, -3.19]}, "after": {"whole_slab": [-4.84, -3.43], "upper_half": [-4.84, -3.43]}}}, "rise_of_the_vacuum_level_over_the_held_atoms'_potential": {"r²SCAN+rVV10": 0.24, "RPBE": 0.23, "rev-vdW-DF2": 0.23, "HSE06": 0.25}}, "other_structures": {"others_that_r²SCAN+rVV10_relaxed_to_within_0.01_to_0.2_eV_a_cell": 0, "some_with_other_sites_or_bonds (which needn't be the next lowest)": [{"r²SCAN+rVV10_energy_above_this_one_eV_a_cell": 1.01, "added_atoms": "1 Br bonded to 1 Ge. Broken bonds of the surface's own: 1. New ones: 1."}]}, "structure": {"about": "Relaxed in r²SCAN+rVV10, in Cartesian Å, and without its 48 deepest atoms.", "cell": [[12.0, 0.0, 0.0], [0.0, 11.313, 0.0], [0.0, 0.0, 30.0]], "added": ["Br 12.00 4.01 13.12"], "others": ["H 9.94 6.23 12.47", "H 2.06 6.23 12.47", "H 3.99 3.70 12.46", "H 8.01 3.70 12.46", "H 12.00 9.38 12.45", "H 10.01 0.52 12.45", "H 1.99 0.52 12.45", "H 6.00 6.21 12.44", "H 6.00 0.53 12.44", "H 4.02 9.39 12.43", "H 7.98 9.39 12.43", "Ge 9.99 7.10 11.21", "Ge 2.01 7.10 11.21", "Ge 12.00 8.47 11.21", "Ge 4.00 2.81 11.20", "Ge 8.00 2.81 11.20", "Ge 6.00 1.43 11.19", "Ge 6.00 7.10 11.19", "Ge 2.03 1.40 11.18", "Ge 9.97 1.40 11.18", "Ge 4.01 8.49 11.18", "Ge 7.99 8.49 11.18", "Ge 12.00 2.74 11.12", "Ge 2.01 5.67 9.24", "Ge 9.99 5.67 9.24", "Ge 12.00 9.89 9.22", "Ge 4.00 4.24 9.22", "Ge 8.00 4.24 9.22", "Ge 6.00 5.66 9.22", "Ge 12.00 4.27 9.22", "Ge 6.00 0.01 9.21", "Ge 2.00 11.30 9.20", "Ge 10.00 11.30 9.20", "Ge 4.01 9.90 9.20", "Ge 7.99 9.90 9.20"]}, "run_times": ["r²SCAN+rVV10 relaxation of the starting surface in our DFT code, with other functionals' single points (84 atoms): 1,181 s on 16 vCPUs (AMD EPYC).", "r²SCAN+rVV10 relaxations of a gas in our DFT code, with other functionals' single points, 5 runs (2 atoms): 29 to 864 s each on 8 vCPUs (AMD EPYC, Intel Xeon).", "relaxations with the treatment undone, on the learned potential PET-MAD-S (1.6): 65 s on 16 vCPUs (AMD EPYC 9755).", "r²SCAN+rVV10 relaxations of the surfaces that products leave behind, in our DFT code, with other functionals' single points, 3 runs (82 atoms): 1,580 to 5,131 s each on 16 vCPUs (AMD EPYC, AMD EPYC 9755, Intel Xeon).", "HSE06 single points in our DFT code, from r²SCAN+rVV10's states, 3 runs (82 to 84 atoms): 70 to 109 s each on one H100.", "a look for atoms to remove, on the learned potential PET-MAD-S (1.6): 17 s on 16 vCPUs (Intel Xeon).", "basin hopping on the learned potentials PET-MAD-XS and PET-MAD-S (1.6), 2 runs (84 atoms): 612 to 620 s each on 16 vCPUs (Intel Xeon).", "r²SCAN+rVV10 relaxations of a coverage's candidates in our DFT code, with other functionals' single points (84 atoms): 1,334 s on 16 vCPUs (AMD EPYC).", "relaxations with a learned potential, and not DFT, 4 runs (84 atoms): 1 s each on one shared H100."]}